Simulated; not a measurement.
{"formula": "YRh4In3", "space_group": "R-3m", "property": "plasma frequency and Fermi velocity", "method": {"name": "r²SCAN", "program": "The DFT code and BoltzTraP2 26.3.1", "known_error": "In our tests on 28 metals, its plasma frequencies missed the measured ones by 13% in the median and were mostly too high, most of all in the magnets Fe and FeSn, at 1.7 and 2.6 times the measured."}, "notes": ["BoltzTraP2 interpolated the bands from 396 irreducible k-points. The sums over the Fermi surface are at 300 K, without spin–orbit coupling. The plasma frequency is Drude's, unscreened. All electrons are taken to have one mean free path λ, which isn't calculated. Correlations that make electrons heavier are left out."], "structure": {"cell": {"a": 4.604, "c": 22.492}, "sites": [["Y", "3a", 0, 0, 0], ["Rh", "6c", 0, 0, 0.1278], ["Rh", "6c", 0, 0, 0.3798], ["In", "3b", 0, 0, 0.5], ["In", "6c", 0, 0, 0.2507]], "relaxed_in": "r²SCAN", "starting_structure": "a calculated one from the Alexandria database"}, "values": {"plasma_frequency_eV": 3.49, "rms_fermi_velocity_1e5_m_per_s": 4.41, "resistivity_times_mean_free_path_1e-16_ohm_m2": 21.2, "lowest_plasma_frequency_eV": 2.54, "highest_plasma_frequency_eV": 3.88, "resistivity_times_mean_free_path_along_best_axis_1e-16_ohm_m2": 17.6, "resistivity_times_mean_free_path_along_worst_axis_1e-16_ohm_m2": 36.1}, "ground_state": {"method": "r²SCAN", "program": "dft", "energy_above_hull_meV_per_atom": 12, "magnetic_order": "none"}, "notes_on_the_results": {"notes": ["The plasma frequency is 3.88 eV in the ab plane and 2.54 along c, with a root mean square of 3.49. On their own k-mesh, these sums have 0.41 states per eV and atom at the Fermi level.", "The resistivity times λ is 17.6 × 10⁻¹⁶ Ω m² in the ab plane and 36.1 along c, with a harmonic mean of 21.2.", "The remaining notes are on the crystal's structure and ground state.", "The crystal lies 12 meV per atom above another structure of this formula, one built by analogy with a form of HoRh₄In₃, in space group P4/mmm."]}, "run_times": {"this_property": ["r²SCAN single point with band energies, 2 runs (8 atoms, 392 k-points): 16 s (bands at 58 k-points) and 23 s (bands at 144 k-points) on 4 vCPUs (AMD EPYC).", "r²SCAN single point with band energies, 3 runs (8 atoms, 392 k-points): from 11 s to 12 s (both of those: bands at 320 k-points) on 16 vCPUs (AMD EPYC), summing to 35 s.", "BoltzTraP2, band interpolation and Boltzmann transport, 3 runs (8 atoms, 5 bands): from 6 s (58 irreducible k-points) to 7 s (396 irreducible k-points) on 4 vCPUs (AMD EPYC), summing to 19 s.", "Together these used 13 vCPU-minutes."]}}